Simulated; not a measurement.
{"series": "A molecule parts over two of the surface's atoms (the etchant: HCl; the proton's relay: none; the cation's halogens: F₃; the atoms to which its halves are drawn: a cation and O)", "what_changes": "the surface and its site", "about": "These values are gathered from the members' own records, and the series may have further members that aren't given here. A pair of members is compared in the methods that have both. The methods disagree on it if two put it in opposite orders, each by more than any stated margin, and it's otherwise too close to tell if one is within that margin. Signs are counted likewise. A percentage is null where the mean size is within the margin. Agreement between methods doesn't show that they're right.", "quantities": [{"quantity": "the largest rise on the whole way from the reactants to the products, any desorption included, in eV", "methods_and_checks": ["Plane-wave PAW DFT on slabs in the DFT code, with no zero-point terms. A learned potential proposed the structures, r²SCAN+rVV10 converged them, and any other method is a single point on those. This sort of step hasn't been checked against measurements. Where 17 saddles from the same search were set against experiments, mostly for small molecules on silicon and metals, r²SCAN+rVV10's energy from the gas was off by 0.38 eV on average (70% of their mean size), and too low in 16. RPBE has no dispersion term, so can put a state that dispersion binds, as it does a large adsorbed molecule, far too high. The methods' agreement is therefore also counted without it."], "members": [{"member": "fluorinated bixbyite Y₂O₃(111), with 9.3 F per nm²; site 1, Y and O", "note": "No saddle was found. Its own record lists a doubt.", "r²SCAN+rVV10": 0.0}, {"member": "fluorinated α-Al₂O₃(0001), with 15.3 bridging F per nm²; site 1, Al and O", "note": "Its own record lists a doubt. Its path also pulls a cation from its site. A proton is held on the way by the surface's own F, so the surface helps this path as a base or a relay would. ", "r²SCAN+rVV10": 2.54, "HSE06-D3(BJ)": 2.64, "rev-vdW-DF2": 2.36, "RPBE": 2.35, "ωB97M-V": 2.52}]}, {"quantity": "the reaction energy, in eV", "methods_and_checks": ["Plane-wave PAW DFT on slabs in the DFT code, with no zero-point terms. A learned potential proposed the structures, r²SCAN+rVV10 converged them, and any other method is a single point on those. This sort of step hasn't been checked against measurements. Where 17 saddles from the same search were set against experiments, mostly for small molecules on silicon and metals, r²SCAN+rVV10's energy from the gas was off by 0.38 eV on average (70% of their mean size), and too low in 16. RPBE has no dispersion term, so can put a state that dispersion binds, as it does a large adsorbed molecule, far too high. The methods' agreement is therefore also counted without it."], "members": [{"member": "fluorinated bixbyite Y₂O₃(111), with 9.3 F per nm²; site 1, Y and O", "note": "Its own record lists a doubt. Its path ends as *YF₃–Cl + H (on 1 O).", "r²SCAN+rVV10": -1.61, "HSE06-D3(BJ)": -1.61, "rev-vdW-DF2": -1.31, "RPBE": -0.83, "ωB97M-V": -1.63}, {"member": "fluorinated α-Al₂O₃(0001), with 15.3 bridging F per nm²; site 1, Al and O", "note": "Its own record lists a doubt. Its path also pulls a cation from its site. Its path ends as *AlF₃–Cl + H (on 1 O).", "r²SCAN+rVV10": 0.51, "HSE06-D3(BJ)": 0.58, "rev-vdW-DF2": 0.46, "RPBE": 0.52, "ωB97M-V": 0.52}], "agreement": {"margin": 0.03, "all methods but RPBE": {"on_each_member's_sign": {"agree": 2, "disagree": 0}, "on_each_pair's_order": {"agree": 1, "disagree": 0}}, "all methods": {"on_each_member's_sign": {"agree": 2, "disagree": 0}, "on_each_pair's_order": {"agree": 1, "disagree": 0}}, "HSE06-D3(BJ) against r²SCAN+rVV10": {"on_each_member's_sign": {"agree": 2, "disagree": 0}, "on_each_pair's_order": {"agree": 1, "disagree": 0}, "mean_difference": 0.035, "mean_absolute_difference_as_percent_of_the_mean_size": 3.3, "mean_absolute_difference_in_changes_between_members_as_percent_of_their_mean_size": 3.3}, "rev-vdW-DF2 against r²SCAN+rVV10": {"on_each_member's_sign": {"agree": 2, "disagree": 0}, "on_each_pair's_order": {"agree": 1, "disagree": 0}, "mean_difference": 0.125, "mean_absolute_difference_as_percent_of_the_mean_size": 16.5, "mean_absolute_difference_in_changes_between_members_as_percent_of_their_mean_size": 16.5}, "ωB97M-V against r²SCAN+rVV10": {"on_each_member's_sign": {"agree": 2, "disagree": 0}, "on_each_pair's_order": {"agree": 1, "disagree": 0}, "mean_difference": -0.005, "mean_absolute_difference_as_percent_of_the_mean_size": 1.4, "mean_absolute_difference_in_changes_between_members_as_percent_of_their_mean_size": 1.4}, "RPBE against r²SCAN+rVV10": {"on_each_member's_sign": {"agree": 2, "disagree": 0}, "on_each_pair's_order": {"agree": 1, "disagree": 0}, "mean_difference": 0.395, "mean_absolute_difference_as_percent_of_the_mean_size": 37.3, "mean_absolute_difference_in_changes_between_members_as_percent_of_their_mean_size": 36.3}}}]}